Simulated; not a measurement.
{"step": "Ni(NO)* → Ni* + NO*", "face": "NiSi(010)", "about": "Part of a network of reactions for the thermal atomic layer deposition of NiSi on itself. The slab was cut from the crystal at rev-vdW-DF2's lattice (a = 5.156, b = 3.364, c = 5.600 Å), and is 6.7 Å thick, with its lowest 40% of atoms held and Ni and Si outermost. In rev-vdW-DF2 its surface energy is 16% above that of the lowest face that was tried, (111), at chemical potentials midway between those of the film's equilibria with its two neighbouring solids. In rev-vdW-DF2's tests of this slab with Cl, CO and an adatom, a finer k-mesh than the energies' moved an energy of adsorption by up to 0.01 eV (0.9%), a wider cell (where the site was the same) by 0.05 eV (3.9%), and more held layers by 0.03 eV (2.3%), where the percentages are of those energies' mean size. Large adsorbates in the wide cell also shift the top atoms sideways, by up to 0.5 Å, which those tests don't cover. ", "method": "Plane-wave PAW DFT in our DFT code. rev-vdW-DF2 made the structures and vibrations, from starts that learned potentials proposed, and r²SCAN+rVV10, optB88-vdW and RPBE are single points on those structures. optB88-vdW is close kin to rev-vdW-DF2, so their agreement shows little, and RPBE has no dispersion, so it binds large fragments too weakly. A star marks what is adsorbed. Each fragment is alone in its cell on a clean face, where a film that grows is crowded and rough. Energies are electronic, with no zero-point energy unless they say so. The slab is Ni40Si40, with its lowest 32 atoms held, in a cell of 1.16 nm² by 22.5 Å, with a dipole correction. Its k-mesh is 2×2 shifted for structures and 3×3 shifted for energies, which are extrapolated from a Gaussian smearing of 0.2 eV. Each energy had a search for lower electronic states. rev-vdW-DF2's also tested for a magnet, and the other methods have spin only where it found one. Wavenumbers are with the slab held still, so by the reduced mass the stretch of a bond to one of its atoms is too low, by up to about half where that atom is much the lighter. Reactants and products are each at their lowest found, and apart, from runs that aren't among those timed here. Atoms count as bonded within 1.22 times the sum of their covalent radii plus 0.1 Å, and hollows of different stacking aren't told apart.", "search": "The learned potential PET-MAD began 18 scans and 40 guesses with the bonds half made, and refined the lowest, which it also tried at 24 other places. Another learned potential climbed from 32 copies of the lowest tops. DFT tried 2 of the lowest paths, and a lower one may exist. Moves between sites and conformers are taken to be faster than the step. One calculator jumped between all these structures, which is the likely cause of any warning on its trajectory's energy.", "known_errors": ["Against 15 barriers of small molecules on Ru, Rh, Ir and NiAl, derived from measurements (three are those of functionals that match molecular beams, one of them RPBE), the mean absolute error was 0.41 eV (46% of the mean size) in rev-vdW-DF2, 0.50 (55%) in r²SCAN+rVV10, 0.35 (39%) in optB88-vdW and 0.16 (18%) in RPBE. On average rev-vdW-DF2 put the 7 from the gas 0.56 eV (77%) too low, the 5 splittings on the surface 0.29 eV (31%) too low and the 3 recombinations 0.28 eV (22%) too high. In rev-vdW-DF2, 29 differences between them of over 0.2 eV (0.87 on average) were 58% off, and 86% had the right sign. So rev-vdW-DF2 missed our pass mark (0.2 eV and 25%, with differences under 50% off and 85% right in sign). RPBE met it. Trends between faces are barely tested. No measured case had a halogen, a precursor or a large ligand, or was on Mo or a silicide.", "In all 26 whole reactions that were checked against tabulated enthalpies (of metal halides, carbonyls and RuO₄), all four methods put the way from the gaseous precursor to the film too far uphill, by a mean 1.6 to 1.9 eV a molecule (47% to 57% of the mean size). Their spread doesn't show this error, and how it's shared among the steps is unknown.", "A random 162 steps were searched again on PET-MAD alone, about three times as hard and from another seed. In rev-vdW-DF2 its top was over 0.1 eV lower (about 14% of a typical barrier) in 24, and that much higher in 11. Only 10 of the lower ones were converged saddles that lead to the products, and those were at most 0.5 eV lower.", "As a test of the program alone, VASP made r²SCAN+rVV10 single points on the same structures for 1099 steps of smaller fragments without spin. Its barriers differed from our DFT code's by a mean 0.004 eV (0.6% of their mean size), and by at most 0.03."], "outcome": "The top is a saddle that was converged on DFT's forces, with a negative curvature along its mode. DFT relaxations from its two sides gave the structures before and after it. Those could stop at 0.05 eV/Å, so either may be a shelf and no true minimum.", "top_above_the_reactants_eV": {"rev-vdW-DF2": 0.49, "r²SCAN+rVV10": 0.58, "optB88-vdW": 0.45, "RPBE": 0.41, "range": "0.17 eV, 35% of their mean size (0.13 eV without RPBE)"}, "reaction_energy_eV": {"rev-vdW-DF2": -0.51, "r²SCAN+rVV10": -0.55, "optB88-vdW": -0.53, "RPBE": -0.42, "range": "0.13 eV, 26% of their mean size (0.04 eV without RPBE)", "signs": "agree"}, "rates": {"about": "By transition-state theory, at kT/h over the highest in free energy of the top and the two sides, with no tunnelling, diffusion or count of equivalent paths. Where two fragments meet, a constant is per site, and is to be multiplied by both coverages. The adsorbate's atoms vibrate harmonically on a rigid slab, with imaginary modes and those under 50 cm⁻¹ raised to that, which understates the entropy of what is loosely bound.", "°C": [200, 300, 400], "forward": {"rev-vdW-DF2_zero_point_change_to_the_top_eV": -0.02, "rev-vdW-DF2_prefactor_over_the_top_at_300_°C_per_s": "5.4e+12", "log10_rate_constant_per_s": {"rev-vdW-DF2": [7.7, 8.6, 9.2], "r²SCAN+rVV10": [6.7, 7.8, 8.6], "optB88-vdW": [8.1, 8.9, 9.5], "RPBE": [8.5, 9.3, 9.8], "range": [1.8, 1.5, 1.2], "range_without_RPBE": [1.4, 1.1, 0.9]}}, "backward": {"rev-vdW-DF2_zero_point_change_to_the_top_eV": -0.03, "rev-vdW-DF2_prefactor_over_the_top_at_300_°C_per_s": "7.5e+12", "log10_rate_constant_per_s": {"rev-vdW-DF2": [2.5, 4.4, 5.6], "r²SCAN+rVV10": [1.1, 3.2, 4.7], "optB88-vdW": [2.7, 4.5, 5.8], "RPBE": [4.3, 5.8, 6.9], "range": [3.2, 2.6, 2.2], "range_without_RPBE": [1.6, 1.3, 1.1]}}}, "in_rev-vdW-DF2": {"apart": {"Ni(NO)*": "Ni to 4 Ni and 3 Si; N to 1 Si; O to 1 Si", "Ni*": "Ni to 4 Ni and 3 Si", "NO*": "N to 2 Ni and 1 Si; O to 1 Si"}, "along_the_path": {"before": {"eV_against_the_top_on_the_structures_mesh": -0.46, "parting_Ni1–N2_Å": 1.89, "bonded": "Ni to 4 Ni and 3 Si; N to 1 Si; O to 1 Si"}, "top": {"eV_against_the_top_on_the_structures_mesh": 0.0, "parting_Ni1–N2_Å": 2.77, "bonded": "Ni to 4 Ni and 3 Si; N to 1 Si; O to 1 Si"}, "after": {"eV_against_the_top_on_the_structures_mesh": -0.67, "parting_Ni1–N2_Å": 3.5, "bonded": "Ni to 4 Ni and 3 Si; N to 1 Ni and 1 Si; O to 1 Si"}}, "at_the_top": {"bonds_to_the_slab_Å": {"Ni1–Si(s)": [2.14, 2.21, 2.33], "Ni1–Ni(s)": [2.46, 2.55, 2.57, 2.62], "N2–Si(s)": [1.76], "O3–Si(s)": [1.74]}, "own_bonds_Å": {"N2–O3": 1.36}, "bader_charge_e": -1.93, "bader_charges_e": {"Ni1": -0.34, "N2": -0.7, "O3": -0.88}, "work_function_eV": {"clean": 5.01, "with_it": 5.42}, "d_band_centre_of_the_bonded_atoms_when_clean_eV": -2.02, "largest_move_of_a_slab_atom_Å": 0.58, "wavenumbers_cm-1": "87i 167 189 196 255 317 451 512 897", "structure_Å": "Ni1 0.00 0.00 0.38; N2 -1.34 -2.00 1.75; O3 -0.46 -3.04 1.60; Si(s) 1.10 0.02 -1.67; Ni(s) -0.46 -1.67 -1.52; Ni(s) -1.05 0.96 -1.74; Si(s) 0.15 2.12 0.06; Si(s) -1.94 -1.07 0.38; Ni(s) 1.88 -1.50 -0.12; Ni(s) 2.37 1.02 -0.11; Si(s) 0.37 -3.17 0.08"}}, "run_times": ["a search for a fragment's poses with the learned potential PET-MAD (83 atoms): 496 s on 16 vCPUs (AMD EPYC).", "a search for a step's saddles with the learned potential PET-MAD (83 atoms): 1,191 s on 16 vCPUs (Intel Xeon).", "rev-vdW-DF2 search for a saddle and its ends in our DFT code, with the learned potential PET-MAD choosing the steps (83 atoms): 1,748 s on 16 vCPUs (AMD EPYC).", "rev-vdW-DF2 relaxation of a slab in our DFT code (80 atoms): 40 s on 16 vCPUs (Intel Xeon).", "rev-vdW-DF2 single point on a slab in our DFT code, with a search for lower electronic states, 3 runs (80 to 83 atoms): 25 to 342 s each on 16 vCPUs (AMD EPYC, Intel Xeon).", "r²SCAN+rVV10 single point on a slab in our DFT code, with a search for lower electronic states, 2 runs (80 to 83 atoms): 152 to 243 s each on 16 vCPUs (AMD EPYC, Intel Xeon).", "optB88-vdW single point on a slab in our DFT code, with a search for lower electronic states, 2 runs (80 to 83 atoms): 36 to 48 s each on 16 vCPUs (AMD EPYC, Intel Xeon).", "RPBE single point on a slab in our DFT code, with a search for lower electronic states, 2 runs (80 to 83 atoms): 28 to 39 s each on 16 vCPUs (AMD EPYC).", "searches for saddles and their ends with a learned potential, and not DFT (83 atoms): 44 s on one shared H100.", "rev-vdW-DF2 force constants of an adsorbate by finite differences in our DFT code (83 atoms): 170 s on 16 vCPUs (AMD EPYC)."]}